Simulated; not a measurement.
{"formula": "Rh5Ir7", "space_group": "C2/m", "property": "electric field gradients and quadrupole couplings", "method": {"name": "r²SCAN", "program": "dft", "known_error": "In our tests on 74 crystals, 83 quadrupole couplings of various elements lay typically 10% from the measured ones, and within 25% four times in five, though small ones can be far off."}, "notes": ["Spin–orbit coupling is left out, which can move the gradients at and beside Ir. In our tests it moved some heavy elements' by next to nothing, and Bi's in Bi₂Se₃ by over half."], "caution": "Some of these results are doubtful; see the notes after them.", "structure": {"cell": {"a": 14.072, "b": 2.707, "c": 9.991, "beta": 117.91}, "sites": [["Rh", "2a", 0, 0, 0], ["Rh", "4i", 0.166, 0, 0.4978], ["Rh", "4i", 0.3049, 0, 0.2501], ["Ir", "2d", 0, 0.5, 0.5], ["Ir", "4i", 0.0263, 0, 0.7496], ["Ir", "4i", 0.3324, 0, 0], ["Ir", "4i", 0.3617, 0, 0.7509]], "relaxed_in": "r²SCAN", "starting_structure": "a calculated one from the Alexandria database"}, "values": {"sites": null}, "ground_state": {"method": "r²SCAN", "program": "dft", "energy_above_hull_meV_per_atom": 32, "magnetic_order": "none"}, "notes_on_the_results": {"notes": ["The gradients are for atoms at rest. Vzz is the tensor's principal value of largest size, in 10²¹ V/m², and η its asymmetry. C_Q is the size of eQVzz/h, for ¹⁹¹Ir, which has spin 3/2 and Q = +816 mb (Stone, IAEA, INDC(NDS)-0833, 2021). A site's number counts its element's sites in the structure's order. None is given as a value, since a gradient at Ir didn't settle.", "At Ir1, Vzz = −3.49 along b (towards a neighbouring Ir) and η = 0.92, so ¹⁹¹Ir has C_Q = 68.8 MHz and its NQR line at 38.9 MHz. A coarser mesh of k-points changes it by 14%.", "At Ir2, Vzz = +3.88 at 48° to its shortest bond (to Rh) and η = 0.09, so ¹⁹¹Ir has C_Q = 76.5 MHz and its NQR line at 38.3 MHz. A coarser mesh of k-points changes it by 11%.", "At Ir3, Vzz = ±3.01 and η = 0.98, so ¹⁹¹Ir has C_Q = 59.5 MHz and its NQR line at 34.2 MHz. A coarser mesh of k-points changes it by 6%.", "The gradient at Ir4 didn't settle, since its Vzz of about +1.15 changes by 0.31 on a coarser mesh of k-points.", "By Löwdin's projections, Ir1's d orbitals hold 7.83 electrons, and dxy + dx²−y² − (dxz + dyz)/2 − dz² is 0.00, with z along the axis of Vzz; Ir2's d orbitals hold 7.83 electrons, and dxy + dx²−y² − (dxz + dyz)/2 − dz² is −0.01, with z along the axis of Vzz; Ir3's d orbitals hold 7.83 electrons, and dxy + dx²−y² − (dxz + dyz)/2 − dz² is +0.01, with z along the axis of Vzz. These counts move charge from anions to cations, so they compare only between sites with like neighbours, and to about 0.03 electron. A positive imbalance makes Vzz more positive, but uneven p orbitals, which aren't counted, often outweigh it.", "Vzz at other sites: Rh1 −0.97, Rh2 −0.29, Rh3 +1.00 (with η = 0.94, so of unsure sign). Vzz at Rh2 is unsure, since it changes much with the k-points.", "At another element's site that isn't called unsure, a coarser mesh of k-points may change the gradient by up to a quarter, or by 0.04 × 10²¹ V/m² where it is small."]}, "run_times": {"this_property": ["r²SCAN single point with electric field gradients, 2 runs (12 atoms, 800 eV cutoff): 1.8 min (500 k-points) and 3.4 min (1,152 k-points) on 16 vCPUs (Intel Xeon).", "r²SCAN single point (12 atoms, 500 k-points): 46 s on 16 vCPUs (Intel Xeon).", "Together these used 96 vCPU-minutes."]}}